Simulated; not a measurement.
{"formula": "Na2NiSnF8", "space_group": "Cmmm", "property": "band gap", "method": {"name": "HSE06, without phonons or spin–orbit coupling, but for the values that name the coupling", "program": "dft", "known_error": "In our tests on 44 magnetic insulators of 3d metals, HSE06 missed the measured gap, mostly an edge of absorption, by 0.7 eV on average, and was usually too wide."}, "notes": ["Whether the gap is direct is judged in the zone of the magnetic cell, which is twice as large as the crystal's primitive cell and folds its bands.", "Excitations within a partly filled d shell can absorb light far below this gap.", "That is with the moments along c, and is only an estimate, since a magnet's band edges may be other states in the two methods.", "The remaining notes are on the crystal's structure and ground state.", "r²SCAN+U can choose the wrong magnetic order, or give one to a crystal that really has none."], "caution": "The crystal's structure or ground state is in some doubt; see the notes after the results.", "structure": {"cell": {"a": 6.903, "b": 7.251, "c": 6.454}, "sites": [["Na", "4k", 0, 0, 0.2358], ["Ni", "2b", 0.5, 0, 0], ["Sn", "2c", 0.5, 0, 0.5], ["F", "4g", 0.2269, 0, 0], ["F", "4h", 0.2165, 0, 0.5], ["F", "8n", 0, 0.3203, 0.2665]], "relaxed_in": "r²SCAN+U (U = 2.4 eV on Ni)", "starting_structure": "a calculated one from the Alexandria database"}, "values": {"band_gap_eV": 4.97, "gap_type": "indirect, but nearly direct", "least_direct_gap_eV": 5.0, "band_gap_with_spin_orbit_eV": 4.97, "sizes_of_the_largest_moments_within_atomic_spheres_μB": {"Ni": 1.72}}, "ground_state": {"method": "r²SCAN+U", "program": "dft", "energy_above_hull_meV_per_atom": 75, "band_gap_eV": 3.9, "band_gap_with_spin_orbit_eV": 3.9, "magnetic_order": "antiferromagnetic", "kind_of_order_is_decided_in_this_method": false}, "notes_on_the_results": {"notes": ["Spin–orbit coupling doesn't change the gap in r²SCAN+U on this structure, and so is taken not to change HSE06's.", "The remaining notes are on the crystal's structure and ground state.", "The magnetic order is undecided, since the lowest states are too close to rank with confidence.", "The gap depends on the order: in r²SCAN+U and on the same k-points, another state, with a net moment of 2.0 μB per formula unit, has a gap that is 0.11 eV narrower."]}, "run_times": {"this_property": ["HSE06 single point (24 atoms, 16 k-points, spin-polarised): 61 s on 16 vCPUs (Intel Xeon)."]}}